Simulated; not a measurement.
{"formula": "HfNiRhGa", "space_group": "F-43m", "property": "relaxed structure and formation energy", "method": {"name": "r²SCAN", "program": "dft", "known_error": "On magnetic metals in our tests, it missed measured formation enthalpies by 0.08 eV per atom and volumes by 2% on average. Its competing phases and elements may have used any of our builds. Put on one zero, their energies agreed within 0.13 meV per atom in nine of ten, but about one magnetic run in fifty ended in another state."}, "notes": ["A learned potential took the relaxation's first steps, and DFT finished it. No distortion of lower symmetry was looked for, except any that an order of spins or orbitals brings, so the crystal may be unstable against one.", "The values with spin–orbit coupling rest on a further run, with no atom moved and the spins started along c. All the others leave it out.", "The hull is built from a list of measured and predicted phases of these elements, in the same method. Most of those were relaxed by a learned potential and then loosely by DFT, which in a few left the potential's cell as it was.", "In our tests the cohesive energies of 22 transition metals missed by 0.4 eV per atom on average, and a compound carries its elements' errors in proportion.", "The states at the Fermi level are averaged over about 0.1 eV.", "Our list of phases has no other structure of this formula, so none was compared."], "caution": "Some of these results are doubtful; see the notes after them.", "structure": {"cell": {"a": 6.165}, "sites": [["Hf", "4a", 0, 0, 0], ["Ni", "4c", 0.25, 0.25, 0.25], ["Rh", "4d", 0.75, 0.75, 0.75], ["Ga", "4b", 0.5, 0.5, 0.5]], "relaxed_in": "r²SCAN", "before_relaxation": {"source": "a calculated one from the Open Quantum Materials Database", "space_group": "F-43m", "cell": {"a": 6.211}, "sites": [["Hf", "4a", 0, 0, 0], ["Ni", "4c", 0.25, 0.25, 0.25], ["Rh", "4d", 0.75, 0.75, 0.75], ["Ga", "4b", 0.5, 0.5, 0.5]]}}, "values": {"formation_energy_eV_per_atom": -0.704, "energy_above_hull_meV_per_atom": 91, "cohesive_energy_eV_per_atom": 5.53, "band_gap_eV": 0.0, "states_at_fermi_level_per_eV_per_atom": 0.38, "unenhanced_sommerfeld_coefficient_mJ_per_K2_per_mol_of_atoms": 0.89, "density_g_per_cm3": 11.62, "volume_Å3_per_atom": 14.65, "magnetic_order": "antiferromagnetic", "kind_of_order_is_decided_in_this_method": true, "net_moment_μB_per_formula_unit": 0.0, "formation_energy_with_spin_orbit_eV_per_atom": -0.706, "band_gap_with_spin_orbit_eV": 0.0, "states_at_fermi_level_with_spin_orbit_per_eV_per_atom": 0.39, "dimensions_of_bonding": 3, "is_polar": false, "nearest_neighbours_Å": {"Hf–Ni": 2.67, "Hf–Rh": 2.67, "Ni–Ga": 2.67}, "neighbours": {"Hf": "4 Ni at 2.67 Å, 4 Rh at 2.67 Å and 6 Ga at 3.08 Å", "Ni": "4 Hf at 2.67 Å, 4 Ga at 2.67 Å and 6 Rh at 3.08 Å", "Rh": "4 Hf at 2.67 Å, 4 Ga at 2.67 Å and 6 Ni at 3.08 Å", "Ga": "4 Ni at 2.67 Å, 4 Rh at 2.67 Å and 6 Hf at 3.08 Å"}, "lowest_mixture_of_other_formulas": [{"formula": "Ni2HfGa", "space_group": "P6_3/mmc", "share_of_atoms": 0.5, "formation_energy_eV_per_atom": -0.61, "structure_is_from": "Alexandria"}, {"formula": "Rh2HfGa", "space_group": "I4/mmm", "share_of_atoms": 0.5, "formation_energy_eV_per_atom": -0.979, "structure_is_from": "OQMD"}], "energy_above_that_mixture_meV_per_atom": 91}, "notes_on_the_results": {"notes": ["The formation energy is relative to hcp Hf, ferromagnetic fcc Ni, fcc Rh and α-Ga.", "The Ni₂HfGa in the mixture lies 56 meV per atom below a measured form, which is in space group Fm-3m (COD 1523077).", "DFT often gives a metal weak moments that the real one lacks, so this one's may not be real."]}, "run_times": {"relaxation_and_ground_state": ["The learned potential PET-OMat, first guess at the structure, which DFT may not use (4 atoms): 9 s on 4 vCPUs (AMD EPYC).", "r²SCAN single point, 10 runs: from 6 s (4 atoms, 8×8×8 k-mesh, spin-polarised, light settings) to 16 s (8 atoms, 256 k-points, spin-polarised, light settings) on 4 vCPUs (AMD EPYC), summing to 90 s.", "r²SCAN single point (8 atoms, 2,048 k-points, spin-polarised): 24 s on 16 vCPUs (AMD EPYC).", "r²SCAN relaxation, 4 runs (4 atoms): from 8 s (9×9×9 k-mesh, 2 steps) to 22 s (16×16×16 k-mesh, 4 steps) on 4 vCPUs (AMD EPYC), summing to 57 s.", "r²SCAN single point with band energies (8 atoms, 2,048 k-points, bands at 180 k-points, spin-polarised): 34 s on 16 vCPUs (AMD EPYC).", "r²SCAN single point with density of states (8 atoms, 196 k-points, 1,568-point k-mesh for the density of states, spin-polarised): 14 s on 16 vCPUs (AMD EPYC).", "r²SCAN+SOC single point with density of states (8 atoms, 196 k-points, 1,568-point k-mesh for the density of states): 66 s on 16 vCPUs (AMD EPYC).", "Together these used 47 vCPU-minutes."]}}